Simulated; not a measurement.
{"property": "core-level binding energies and their shifts (XPS)", "surface": "hydroxylated anatase TiO₂(001), with 4.7 terminal OH per nm²", "species": "The face's own top atoms, with nothing added.", "structure_from": "r²SCAN+rVV10 in our DFT code relaxed it.", "series": ["Core levels of hydroxylated crystalline oxides, changing the oxide", "Core levels of anatase TiO₂(001), changing how the surface is ended"], "slab": "The slab was cut from the bulk crystal, with 4 trilayers, of which the lowest 2 are held. Split water has opened every third row of its Ti–O–Ti bridges, at places that were sought with the learned potential PET-MAD and ranked in r²SCAN+rVV10. Its back has the same ending, which is held too. Here its cell has 12 H, 78 O and 36 Ti in all, on 1.28 nm². The spacing of the opened rows is this cell's, and the slab leaves out the real clean face's reconstruction. One OH in six gives no hydrogen bond.", "definition": "A binding energy is the energy that takes one electron out of that atom's core shell, with the other electrons relaxed and the nuclei held, as in the main line of an X-ray photoelectron spectrum (XPS). It counts from the clean face's vacuum level, with the substrate's own lines held where they are on the clean face, as spectra are aligned in practice. A measured spectrum counts from the sample's Fermi level, and so lies several eV lower, so it's the distances between the lines here, the substrate's included, that compare with one. A shift is this line less the other, so that a positive one is a higher binding energy. Its initial-state part is the change in the depth of the shell's Kohn–Sham level without a hole, and its final-state part is the rest, which is negative where the hole is better screened. Satellites, multiplets and vibrations are left out.", "method": "Plane-wave PAW DFT in VASP 6.6.1, in r²SCAN, HSE06 and PBEsol, all on that one structure, with a cutoff of 450 eV, real-space projectors, Gaussian smearing of 0.05 eV, a shifted 2×2 mesh, and the Coulomb kernel cut off across the vacuum. The PAW files are H, O and Ti_sv. Each energy is the difference of two self-consistent total energies, with and without the hole (ΔSCF). The hole is spherical and has no spin, and the rest of the core is frozen. The runs have no spin. The electron leaves the slab. Our own classical correction turns the thin slab, with a hole in every cell, into a thick solid with one hole. It treats the hole as a charge in a layered dielectric (after Komsa and Pasquarello, Phys. Rev. Lett. 110, 095505, 2013), whose permittivity is the slab's own answer to a field in r²SCAN. With a hole the bands' fillings are held, with few or no empty bands, so VASP's warnings of too few bands and of their order are expected. The energy is minimised until a step gains under 3 meV, or for at most 16 steps (twice, if those still gain over 30), in PBEsol from the ground state's orbitals, and then in each other functional from the last one's. That aims at the state which grows out of the ground state, though where the hole pulls an empty level down, electrons can drift into it. HSE06 took one point of that mesh, plus r²SCAN's change from there to the whole mesh. Charges are Bader's, from critic2, and count the hole's own. They're only a rough guide to a shift, since a hole makes its atom's basin swell, and the border between two atoms of one element moves easily. A bond here is a distance within about 0.4 Å of the sum of two covalent radii.", "scale": "The calculation gives only differences, so each functional is made to match one measured line of each element, which no shift depends on: O 1s at 539.9 eV in H2O gas (as given by Ozaki et al., 2016); Ti 2p3/2 at 453.8 eV from the Fermi level in titanium (as given by the X-Ray Data Booklet), with HSE06 made to match r²SCAN on TiCl4 gas instead. ", "known_errors": "Our lab check was on OH, water and small molecules on oxides, half of them on TiO₂. r²SCAN missed 14 measured shifts between two lines of one element in one sample by 0.30 eV on average, or 11% of their mean size (HSE06 by 0.31 eV and PBEsol by 0.29 eV), and by 1.1 at most, and had the right sign in 14 of the 14 of 0.2 eV or more. It missed 4 distances between lines of unlike elements by 0.34 eV on average, or 0.16% (HSE06 by 0.26 eV and PBEsol by 0.53 eV), and by 0.5 at most. That met our own marks. A transition metal's own line in a compound is less sure: r²SCAN missed 6 measured shifts of Ti, Cr, Fe and Co between gases by 0.45 eV on average, or 18% (HSE06 by 0.30 eV). The scale of Ti is set in a metallic crystal, and carries over to other materials less well. On such scales r²SCAN's binding energies of gases were off from measurements by -0.1 to +0.1 eV for Sn, -1.2 to -0.3 eV for Ti, -1.1 to -0.3 eV for Cr, +0.3 to +0.4 eV for Fe and +0.2 to +0.9 eV for Co (at most 0.3%), and no other element was tested. A distance between such a line and another element's has that error too, and shifts between like compounds should be surer. On the molecules by which we chose the PAW files, r²SCAN's shifts differed on average from those of all-electron PySCF, whose whole core relaxes, by 0.03 eV for O (2%; 8 molecules; 0.05 eV in the final-state part alone) and 0.09 eV for Ti (3%; 3 molecules; 0.10 eV in the final-state part alone). In tests on a few insulators and semiconductors, a line moved by 0.03 eV on average and 0.16 at most with the holes twice as far apart, at the same coverage (21 holes, in PBEsol); by 0.03 eV on average and 0.10 at most with a thicker slab (9 holes, in PBEsol); by 0.01 eV on average and 0.08 at most with a finer k-mesh (15 holes, in PBEsol); by 0.03 eV on average and 0.13 at most with a cutoff of 600 eV and exact projectors (9 holes, in r²SCAN). Between our thin slabs of one compound, the distance of the substrate's own lines from each other varies by up to about 0.4 eV (0.7 in SrTiO₃). A line also depends on its structure: bonds 0.02 Å shorter moved one molecule's Hf 4f by 0.22 eV.", "substrate": {"about": "Its own lines are of a hole on one atom near the clean slab's middle, which is only 5 Å under its outermost atoms, moved by their initial-state shifts to the mean of that element's atoms there.", "binding_energy_eV": {"Ti 2p3/2": {"r²SCAN": 463.5, "HSE06": 463.84, "PBEsol": 463.03}, "O 1s": {"r²SCAN": 535.65, "HSE06": 535.76, "PBEsol": 535.69}}, "standard_deviation_of_those_atoms'_levels_in_r²SCAN_eV": {"Ti": 0.06, "O": 0.12}, "electronic_permittivity_in_the_slab's_middle_in_r²SCAN": 5.6}, "lines": [{"line": "O 1s", "atom": "O1", "which_is": "O bonded to H and Ti", "atoms_like_it_with_itself": 3, "bond_lengths_ang": {"H": [1.0], "Ti": [1.77]}, "hydrogen_bonds": ["donated to O, 1.57 Å from the H", "accepted from O, 2.25 Å from the H"], "height_over_the_clean_face's_outermost_heavy_atom_ang": -0.1, "binding_energy_eV": {"r²SCAN": 536.17, "HSE06": 536.19, "PBEsol": 536.18}, "shifts": [{"from": "the substrate's own line", "eV": {"r²SCAN": 0.52, "HSE06": 0.44, "PBEsol": 0.49}, "initial-state_part_in_r²SCAN_eV": -0.39, "final-state_part_in_r²SCAN_eV": 0.91}], "in_r²SCAN": {"bader_charge_without_and_with_the_hole_e": [-1.21, -0.76], "range_of_the_like_atoms'_initial-state_shifts_from_this_one_eV": [-0.16, 0.0], "correction_for_the_hole's_images_already_included_eV": 2.36}}, {"line": "O 1s", "atom": "O2", "which_is": "O bonded to H and Ti", "atoms_like_it_with_itself": 3, "bond_lengths_ang": {"H": [0.97], "Ti": [1.84]}, "hydrogen_bonds": ["donated to O, 2.25 Å from the H", "accepted from O, 1.60 Å from the H"], "height_over_the_clean_face's_outermost_heavy_atom_ang": -0.1, "binding_energy_eV": {"r²SCAN": 536.97, "HSE06": 537.01, "PBEsol": 536.95}, "shifts": [{"from": "the substrate's own line", "eV": {"r²SCAN": 1.32, "HSE06": 1.26, "PBEsol": 1.27}, "initial-state_part_in_r²SCAN_eV": 0.05, "final-state_part_in_r²SCAN_eV": 1.27}], "in_r²SCAN": {"bader_charge_without_and_with_the_hole_e": [-1.26, -0.8], "range_of_the_like_atoms'_initial-state_shifts_from_this_one_eV": [-0.01, 0.16], "correction_for_the_hole's_images_already_included_eV": 2.39}}, {"line": "Ti 2p3/2", "atom": "Ti3", "which_is": "Ti bonded to 5 O", "atoms_like_it_with_itself": 9, "bond_lengths_ang": {"O": [1.82, 1.82, 1.92, 1.93, 1.93]}, "height_over_the_clean_face's_outermost_heavy_atom_ang": -1.7, "binding_energy_eV": {"r²SCAN": 463.21, "HSE06": 463.44, "PBEsol": 462.79}, "shifts": [{"from": "the substrate's own line", "eV": {"r²SCAN": -0.29, "HSE06": -0.4, "PBEsol": -0.24}, "initial-state_part_in_r²SCAN_eV": -0.6, "final-state_part_in_r²SCAN_eV": 0.31}], "in_r²SCAN": {"bader_charge_without_and_with_the_hole_e": [2.28, 2.09], "range_of_the_like_atoms'_initial-state_shifts_from_this_one_eV": [-0.3, 0.15], "correction_for_the_hole's_images_already_included_eV": 2.22}}, {"line": "O 1s", "atom": "O4", "which_is": "O bonded to 2 Ti", "atoms_like_it_with_itself": 6, "bond_lengths_ang": {"Ti": [1.8, 1.82]}, "height_over_the_clean_face's_outermost_heavy_atom_ang": -0.9, "binding_energy_eV": {"r²SCAN": 535.73, "HSE06": 535.78, "PBEsol": 535.77}, "shifts": [{"from": "the substrate's own line", "eV": {"r²SCAN": 0.08, "HSE06": 0.02, "PBEsol": 0.09}, "initial-state_part_in_r²SCAN_eV": -0.16, "final-state_part_in_r²SCAN_eV": 0.24}], "in_r²SCAN": {"bader_charge_without_and_with_the_hole_e": [-1.07, -0.68], "range_of_the_like_atoms'_initial-state_shifts_from_this_one_eV": [-0.03, 0.25], "correction_for_the_hole's_images_already_included_eV": 2.28}}, {"line": "O 1s", "atom": "O5", "which_is": "O bonded to 3 Ti", "atoms_like_it_with_itself": 9, "bond_lengths_ang": {"Ti": [1.94, 1.98, 2.0]}, "height_over_the_clean_face's_outermost_heavy_atom_ang": -1.9, "binding_energy_eV": {"r²SCAN": 535.79, "HSE06": 535.89, "PBEsol": 535.83}, "shifts": [{"from": "the substrate's own line", "eV": {"r²SCAN": 0.14, "HSE06": 0.13, "PBEsol": 0.14}, "initial-state_part_in_r²SCAN_eV": -0.07, "final-state_part_in_r²SCAN_eV": 0.21}], "in_r²SCAN": {"bader_charge_without_and_with_the_hole_e": [-1.2, -0.77], "range_of_the_like_atoms'_initial-state_shifts_from_this_one_eV": [-0.18, 0.02], "correction_for_the_hole's_images_already_included_eV": 2.22}}, {"line": "O 1s", "atom": "O6", "which_is": "O bonded to 3 Ti", "atoms_like_it_with_itself": 1, "bond_lengths_ang": {"Ti": [1.93, 1.94, 2.03]}, "height_over_the_clean_face's_outermost_heavy_atom_ang": -3.5, "binding_energy_eV": {"r²SCAN": 535.63, "HSE06": 535.73, "PBEsol": 535.67}, "why_no_shift": "In this thin slab it's one of the atoms that set the substrate's own line.", "in_r²SCAN": {"bader_charge_without_and_with_the_hole_e": [-1.19, -0.77], "correction_for_the_hole's_images_already_included_eV": 2.15}}], "agreement_of_the_functionals": {"shifts_whose_sign_they_agree_on": 4, "shifts_whose_sign_they_disagree_on": 0, "other_shifts_within_0.1_eV_of_zero_in_one_or_more": 1, "their_mean_span": "0.07 eV, or 16% of the shifts' mean size"}, "structure": {"about": "In Å, with z along the outward normal. The atoms with lines are numbered, and the slab's nearest atoms follow.", "cell_ang": [[11.325, 0.0, 0.0], [0.0, 11.325, 0.0], [0.0, 0.0, 22.0]], "atoms": ["O1 0.00 0.00 0.00", "O2 3.16 0.00 0.00", "Ti3 -0.29 -4.38 -1.55", "O4 -4.08 -6.02 -0.76", "O5 -2.19 -0.78 -1.81", "O6 -7.85 -8.20 -3.33", "H 2.23 -0.01 0.29", "H -0.21 0.98 0.07", "H -7.84 -9.77 0.13", "Ti -0.28 -1.07 -1.39", "Ti -4.07 -4.42 -1.57", "Ti -4.05 -7.73 -1.40", "O -0.26 -6.04 -0.79", "O -0.33 -2.75 -0.75", "Ti 3.48 -1.11 -1.43", "O -0.29 -4.41 -3.47", "Ti -9.72 -8.23 -3.78", "O 1.60 -4.34 -1.93", "O -2.18 -4.39 -1.92", "Ti -5.95 -8.22 -3.78", "Ti -4.06 -1.06 -1.39", "Ti -2.18 -0.63 -3.80", "Ti -7.83 -7.76 -1.35", "O -4.07 -0.69 -3.36", "O -5.93 -7.95 -1.84", "O -0.30 -0.65 -3.37", "O -9.76 -8.02 -1.80", "O -0.64 2.48 -0.01", "O -7.77 -8.78 0.08", "O 1.61 -1.04 -1.93"]}, "run_times": ["the ground state of a slab in VASP, in PBEsol and then r²SCAN, with its answer to a field (126 atoms): 1,402 s on 16 vCPUs (AMD EPYC).", "the ground state of a slab in VASP, in PBEsol and then r²SCAN and then HSE06 (126 atoms): 4,731 s on 16 vCPUs (AMD EPYC).", "a core hole of a slab in VASP, in PBEsol and then r²SCAN, 8 runs (126 atoms): 481 to 908 s each on 16 vCPUs (AMD EPYC, Intel Xeon).", "a core hole of a slab in VASP, in PBEsol and then r²SCAN and then HSE06, 8 runs (126 atoms): 1,870 to 3,577 s each on 16 vCPUs (AMD EPYC, Intel Xeon)."]}